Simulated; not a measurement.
{"formula": "CaLaCrTiO6", "space_group": "Pc", "property": "magnetocrystalline anisotropy and orbital moments", "method": {"name": "r²SCAN with spin–orbit coupling, in the projected form, by second variation, without the spins' canting", "program": "dft", "known_error": "On insulators with first-row d³ or high-spin d⁵ ions in our tests, it missed the measured anisotropy by up to 0.35 meV per magnetic atom. On eight of those in the DFT code, second variation missed by up to 0.13 meV, which was half of that crystal's measured value, and gave the wrong sign for one with a tiny anisotropy. r²SCAN has no unique form for spins that can tilt. On 60 random magnets with small cells, in the DFT code but with older PAW data and coarser k-meshes, the spin–orbit part in its multicollinear form, which we trust less, differed from the projected form's by a median of 21%, and had the other sign for 6."}, "notes": ["These values belong to the calculated collinear order, which may well not be the real one, and another order would have others.", "Spin–orbit coupling is added to the collinear state by second variation. In r²SCAN the spin moments within atomic spheres are Cr ±2.33 μB. This calculation leaves out the U, so its moments and gap differ from the ground state's. Without spin–orbit coupling, and on a rough k-mesh, the gap is about 1.9 eV.", "The anisotropy is for 0 K, and includes the dipolar energy. We haven't tested the orbital moments against measurements.", "The remaining notes are on the crystal's structure and ground state.", "In our tests on oxides, the gap in r²SCAN with a U missed measured ones by 0.5 eV on average, and was about as often too wide as too narrow.", "r²SCAN+U can choose the wrong magnetic order, or give one to a crystal that really has none."], "caution": "Some of these results are doubtful; see the notes after them.", "structure": {"cell": {"a": 5.449, "b": 5.483, "c": 9.446, "beta": 125.23}, "sites": [["Ca", "2a", 0, 0.2113, 0], ["La", "2a", 0.4877, 0.2764, 0.5009], ["Cr", "2a", 0.7414, 0.2509, 0.2499], ["Ti", "2a", 0.2432, 0.25, 0.7515], ["O", "2a", 0.0602, 0.0304, 0.2857], ["O", "2a", 0.4128, 0.4658, 0.2102], ["O", "2a", 0.4869, 0.0322, 0.7157], ["O", "2a", 0.5663, 0.2625, 0.9985], ["O", "2a", 0.9279, 0.2328, 0.502], ["O", "2a", 0.9963, 0.4611, 0.7896]], "relaxed_in": "r²SCAN+U (U = 1 eV on Cr and 1.4 eV on Ti)", "starting_structure": "a calculated one from the Materials Project"}, "values": {"anisotropy_constant_MJ_per_m3": 0.0098, "anisotropy_energy_meV_per_magnetic_atom": 0.0071, "easy_axis": "b", "hard_axis": "[1 0 0.79]", "direction_is_clear_of_the_known_error": false, "orbital_moments_μB": {"spins along b": {"Cr": -0.023}, "spins along [1 0 −0.16]": {"Cr": -0.023}}}, "ground_state": {"method": "r²SCAN+U", "program": "dft", "energy_above_hull_meV_per_atom": 2, "magnetic_order": "antiferromagnetic"}, "notes_on_the_results": {"notes": ["In the calculated order, spins are opposed in 4/5 of the Cr–Cr pairs at 5.46 Å and in none at 5.48 Å. The real crystal's pattern can be another.", "The easiest direction comes out as b. Spins along [1 0 −0.16] cost 0.0071 meV per magnetic atom more, and along [1 0 0.79], the hardest, 0.0144. The barrier between the first two is K = 0.0098 MJ/m³, to within about 0.0023 from the k-points and their smearing. K is less than semilocal functionals usually miss by in an insulator, so which direction is easier isn't settled.", "In meV per magnetic atom, the energy along [1 0 −0.16] less that along b is made of +0.0068 from spin–orbit coupling in second variation and +0.0002 from the dipolar fields between the atoms (without a sample's shape). Half the change in each element's spin–orbit energy is Ca −0.0001, La +0.0009, Cr +0.0060, Ti −0.0001, O +0.0002. That splits what two elements cause together equally between them, and would add up to the first part if second order were exact.", "Orbital moments are means over a site's atoms, projected on orthogonalised (Löwdin) atomic orbitals, in second variation, and positive where parallel to the atom's spin.", "The dipolar part is summed over the spin density of the run without spin–orbit coupling. It leaves out each atom's field on itself, taking an atom to be all the points that lie nearest to it. With touching spheres as the atoms, it would be +0.0007 meV per magnetic atom, in place of +0.0002.", "In its projected form, r²SCAN sees the spin density only along the direction that is being tested, so a tilt of the spins away from that direction has no exchange field. Symmetry lets the spins cant when they lie along some of these directions. The projected form leaves out the energy of that canting, which can exceed the whole anisotropy, and reverse its sign. Second variation in the multicollinear form, which includes canting but can also give an ion a false anisotropy, above all one of spin ½, would make the whole energy along [1 0 −0.16] less that along b +0.0040 meV per magnetic atom, in place of +0.0071.", "The finest k-mesh has 432 points, with a smearing of 0.05 eV. The directions are compared by their free energies at that smearing. The PAW data and the cutoff, of 594 eV, are the defaults of the DFT code."]}, "run_times": {"this_property": ["r²SCAN single point (20 atoms, 54 k-points, spin-polarised): 37 s on 8 vCPUs (Intel Xeon).", "NumPy and SciPy, dipolar sum over the spin density: 10 s on 8 vCPUs (Intel Xeon).", "r²SCAN single point with force-theorem magnetic anisotropy, continued from the converged state, 2 runs (20 atoms, 54 k-points, 432-point k-mesh for the non-self-consistent bands, spin-polarised): 5.8 to 6.3 min each on 8 vCPUs (Intel Xeon).", "Together these used 1.7 vCPU-hours."]}}